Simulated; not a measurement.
{"formula": "CsSmCdSe3", "space_group": "Cmcm", "property": "relaxed structure and ground state", "method": {"name": "r²SCAN-L", "program": "VASP 6.6.1", "in_general": "The crystal is relaxed with density functional theory in VASP, a plane-wave PAW code, using r²SCAN-L, a meta-GGA functional that takes the density's Laplacian in place of the orbitals' kinetic energy, with spin. DFT starts from a learned potential's guess (PET-MAD or PET-OMat) where that lies near the starting structure, and from the starting structure too where the guess goes far. A few collinear magnetic orders are tried wherever a moment survives, and the relaxation keeps the starting symmetry unless such an order lowers it. All this is at 0 K, for perfectly ordered crystals, without zero-point energy, spin–orbit coupling, a Hubbard U or long-range dispersion forces. VASP gives the energies, forces and stresses, and our own optimiser moves the atoms and the cell, with the stress corrected for the finite cutoff. With moments it converges badly in VASP at these settings. In our tests on 16 small magnets a tenth of its runs failed, and only four crystals had a result after four or more hours on 16 CPUs. Four elements that it doesn't take here converged in it to energies that seem too low by over 0.1 eV per atom, and a compound could do the same.", "caveats": ["Sm's empty 4f level may really lie below the conduction band, and narrow the gap.", "Holding 4f in the core can leave false steps in formation energy against La and Lu, which keep it in the valence. We haven't measured them in r²SCAN-L. A frozen 4f shell overstates the lanthanides' contraction. In our r²SCAN tests against measured cells, insulators' volumes were typically 2% too large with Pr or Nd and 1 to 2% too small with Dy to Tm, against 0.5% too large with Y, La or Lu.", "In our tests this functional took one or more elements, which it isn't run on, to energies that seem too low by over 0.1 eV per atom. A compound could do the same.", "Our PAW files hold the 4f electrons of Sm in the core, as those of a trivalent ion, so its 4f moments and levels are left out unless a method treats that shell by name."]}, "notes": ["Sm is calculated as trivalent, with its 4f electrons held in the core, so their moment and levels are left out."], "structure": {"cell": {"a": 4.34, "b": 16.017, "c": 11.301}, "sites": [["Cs", "4c", 0, 0.2568, 0.25], ["Sm", "4a", 0, 0, 0], ["Cd", "4c", 0, 0.5406, 0.25], ["Se", "4c", 0, 0.9396, 0.25], ["Se", "8f", 0, 0.3791, 0.5488]], "relaxed_in": "r²SCAN-L", "starting_structure": "a measured one from the Crystallography Open Database", "before_relaxation": {"space_group": "Cmcm", "cell": {"a": 4.3, "b": 15.779, "c": 11.201}, "sites": [["Cs", "4c", 0, 0.2575, 0.25], ["Sm", "4a", 0, 0, 0], ["Cd", "4c", 0, 0.5407, 0.25], ["Se", "4c", 0, 0.9397, 0.25], ["Se", "8f", 0, 0.3783, 0.5488]]}}, "values": {"volume_Å3_per_atom": 32.73, "density_g_per_cm3": 5.35, "formation_energy_eV_per_atom": -1.543, "band_gap_eV": 2.41, "least_direct_gap_eV": 2.41, "magnetic_order_without_4f_moments": "none"}, "measured": ["Measured at 153 K: a = 4.300 Å, b = 15.779 Å and c = 11.201 Å (Mitchell et al., Inorganic Chemistry, 2003; COD 4313791). The relaxed volume is 3.4% larger. In the measured cell, the relaxed fractional coordinates put every atom within 0.02 Å of its measured place."], "notes_on_the_results": {"notes": ["Relaxed CsSmCdSe₃: space group Cmcm, 12 atoms in the primitive cell, 32.73 Å³ per atom, 5.35 g/cm³", "Neighbours: Cs has 8 Se (2 at 3.64, 4 at 3.82 and 2 at 3.90 Å). Sm has 6 Se (4 at 2.96 and 2 at 2.99 Å) [SmSe₆ octahedron, angles 86 to 94°]. Cd has 4 Se (2 at 2.61 and 2 at 2.71 Å) [CdSe₄ tetrahedron, angles 107 to 121°]. Se1 has 2 Cd at 2.71 Å (107° apart), 2 Sm at 2.99 Å and 2 Cs at 3.64 Å. Se2 has 1 Cd at 2.61 Å, 2 Sm at 2.96 Å and 3 Cs (2 at 3.82 and 1 at 3.90 Å). The shortest Sm–Cd distance is 3.62 Å.", "Formation energy: −1.543 eV per atom, from bcc Cs (space group Im-3m), rhombohedral Sm (space group R-3m), hcp Cd (space group P6_3/mmc) and trigonal Se (space group P3_121).", "Holding 4f in the core can leave false steps in formation energy against La and Lu, which keep it in the valence. We haven't measured them in r²SCAN-L. A frozen 4f shell overstates the lanthanides' contraction. In our r²SCAN tests against measured cells, insulators' volumes were typically 2% too large with Pr or Nd and 1 to 2% too small with Dy to Tm, against 0.5% too large with Y, La or Lu. Sm's empty 4f level may really lie below the conduction band, and narrow the gap.", "Magnetism: no moments survive from a start with parallel spins. Sm's 4f moment is left out, since its 4f electrons are held in the core.", "Band gap (r²SCAN-L): 2.41 eV, direct, at Γ."]}, "run_times": {"this_calculation": ["VASP, r²SCAN-L single point (12 atoms, 20 k-points, spin-polarised, light settings): 5.7 min on 4 vCPUs (Intel Xeon).", "VASP, r²SCAN-L single point (12 atoms, 81 k-points): 6.3 min on 16 vCPUs (AMD EPYC).", "The learned potential PET-OMat, finite-difference Hessian to precondition DFT's relaxation (12 atoms): 8 s on 4 vCPUs (Intel Xeon).", "VASP, r²SCAN-L relaxation (12 atoms, 20 k-points, 4 steps): 9.0 min on 16 vCPUs (Intel Xeon).", "VASP, r²SCAN-L single point with band energies (12 atoms, 24 k-points, bands at 53 k-points): 7.0 min on 16 vCPUs (AMD EPYC).", "Together these used 6.4 vCPU-hours."]}}